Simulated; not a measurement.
{"formula": "In2BiAs", "space_group": "I-42d", "property": "phonon-limited electrical resistivity", "method": {"name": "An attempt at harmonic phonons and their coupling to the electrons by linear response in PBEsol, with spin–orbit coupling, and then at the Boltzmann equation, whose result our own script scales to the converged plasma energy", "program": "dft"}, "notes": ["Bi and As are ordered here on sites with like surroundings, over which a real sample may mix them at random. The resistivity is the ordered model's. Scattering by disorder is left out, and can far outweigh the phonons', so the disordered alloy's may be many times higher.", "The second relaxation and the linear response have no dispersion forces.", "The second relaxation has no spin–orbit coupling.", "It's in PBEsol since we don't run r²SCAN's linear response with spin–orbit coupling."], "caution": "Some of these results are doubtful; see the notes after them.", "structure": {"cell": {"a": 6.406, "c": 12.705}, "sites": [["In", "8d", 0.2818, 0.25, 0.125], ["Bi", "4a", 0, 0, 0], ["As", "4b", 0, 0, 0.5]], "relaxed_in": "r²SCAN+rVV10", "starting_structure": "a calculated one from the Alexandria database"}, "values": {"resistivity_300K_microohm_cm": null}, "ground_state": {"method": "r²SCAN+rVV10", "program": "dft", "energy_above_hull_meV_per_atom": 20, "magnetic_order": "none"}, "notes_on_the_results": {"notes": ["No value is given. It is a semimetal or a poor metal, with a plasma energy of 0.6 eV in PBEsol, whose few carriers depend too much on the functional and the mesh. There were 2 runs, in which the phonons' mesh, the k-points and the Fermi surface's mesh stood for supercells of the following widths. At 13, 38 and 102 Å, some phonons came out imaginary between the calculated wavevectors. At 18, 36 and 108 Å, the plasma energy was too low, and λ was 0.040.", "The run's numbers follow all the same. They may be far off.", "The DFT code relaxed the crystal again in PBEsol, where its volume is 0.2% larger. Linear response gave its harmonic phonons and their coupling to the electrons, with spin–orbit coupling, on a mesh that stands for a supercell 18 Å wide. The electrons' smearing of 0.4 eV, with which the phonons were calculated, can hide a weak charge-density wave. For the sums over the Fermi surface, the phonons and their coupling were interpolated onto a much denser mesh.", "By the Boltzmann equation, phonons give a perfect crystal 101 μΩ cm at 300 K, as the inverse of its mean conductivity. It is 98.8 in the plane of a and b, and 105 along c.", "Carriers, in PBEsol: a plasma energy of 0.61 eV, 0.04 states per eV per atom at the Fermi level, and a root mean square speed of 0.32 × 10⁶ m/s. The plasma energy is a root mean square over directions. It is 0.616 in the plane of a and b, and 0.597 along c.", "Scattering: λ = 0.04, and λ_tr = 0.04 with each collision counted by how much it turns the current. Half of λ_tr comes from phonons under 8.1 meV. The lifetime, by Drude's formula, is 131 fs.", "In μΩ cm, the resistivity is 1207 λ_tr over the square of the plasma energy in eV, times 0.97 for how fully 300 K excites the phonons, and times 0.83 for the rest: the current favours the states that scatter least, and the bands change within kT of the Fermi level. With only the temperature and the phonons' excitation changed, as in Ziman's formula, it rises by 0.350% per K at 300 K, and falls to 19.8 μΩ cm at 77 K, where that formula errs high. Half of the resistivity at 77 K comes from phonons under 4.4 meV.", "The mean free path, weighted by the current, is 47.3 nm. A square wire 8 nm wide along a, the best of three directions at right angles, would have 525 μΩ cm, if its walls scatter every electron diffusely. Wires in other directions may differ: in our two tests on cubic metals, they gave up to 7% more in NiAl, and about twice as much in ReO₃.", "By Drude's formula, the resistivity is scaled from the plasma energy on the Fermi surface's mesh to the converged one. The mean free path isn't scaled, and its change with the mesh isn't given. With an eighth of the points on the mesh for the Fermi surface, the resistivity comes out 8% lower, and changes by up to 9% along single directions, and the wire's differs by under 1%. That is usually mostly the coarser mesh's own error, and no error bar. The full mesh's density of states is within 3% of the converged one. These numbers are from the run at 18, 36 and 108 Å. At q = (0.5, 0, 0.5) in the reciprocal axes of the cell that is given, where a distortion would double the primitive cell, the phonons are merely interpolated, so an instability there could be missed. Correcting the interpolated phonons on a finer mesh of k-points moves λ by an estimated 19%, so it is rougher than usual.", "The remaining notes are on the crystal's structure and ground state.", "The ground state's bands, in r²SCAN+rVV10, touch or overlap only slightly, and that functional can close a real gap."], "on_the_method": {"known_error": "In our tests on 16 heavy metals it gave 0.6 to 1.3 times the measured resistivities, and typically 0.85 times. Those runs had passed the checks that this one failed."}}, "run_times": {"this_property": ["PBEsol single point, 2 runs (8 atoms): 4 s (32 k-points) and 10 s (392 k-points) on 4 vCPUs (AMD EPYC).", "PBEsol relaxation (8 atoms, 147 k-points, 3 steps): 7 s on 4 vCPUs (AMD EPYC).", "PBEsol+SOC DFPT electron–phonon coupling with its ground state, Boltzmann resistivity and Eliashberg equations, stopped early after an imaginary phonon (8 atoms, 243 k-points, 9-point q-mesh): 2.3 h on 60 vCPUs (Intel Xeon).", "PBEsol+SOC DFPT electron–phonon coupling with its ground state, Boltzmann resistivity and Eliashberg equations (8 atoms, 128 k-points, 16-point q-mesh, 3,456-point fine k- and q-mesh): 4.0 h on 60 vCPUs (Intel Xeon).", "Together these used 376 vCPU-hours."]}}